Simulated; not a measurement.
{"formula": "Ti3O3N2", "space_group": "Cmcm", "property": "point defect", "of": {"defect": "S on N's site"}, "method": {"name": "DD-RSH-CAM supercell at one k-point, with the atoms held where r²SCAN left them after a search in PBEsol, and corrected for its size", "program": "VASP 6.6.1, with our DFT code for the band gap and the permittivities, and pydefect 0.10.1 for the correction", "known_error": "Seventeen donors' levels were 0.19 eV from measured ones on average, but the six deeper than 0.1 eV were 0.4 off and the worst 1.7."}, "notes": ["Charges from +1 to −1 were calculated, in a supercell of 80 atoms whose images lie 9.7 Å apart. There, at one mean-value k-point, away from Γ, VASP relaxed eight defect structures with PBEsol, and then, with r²SCAN, the best at each charge that the defect held. A relaxation stops, often at its first step in the second functional, once it is predicted to gain under 4 meV more in the first or 8 meV in the second, and that gain is counted. One that runs out of steps may have up to 50 meV left. The size correction (after Kumagai and Oba) uses a static permittivity of 22 to 58 by axis.", "Only the nearest neighbours are listed, so longer bonds may be left out.", "A shallow level's depth isn't the hybrid's own, since the model takes its mass and permittivity from the study in r²SCAN.", "The remaining notes are on the crystal's structure and ground state.", "The gap in r²SCAN is typically 20 to 30% too narrow, by our tests."], "caution": "Some of these results are doubtful; see the notes after them.", "values": {"host_band_gap_eV": 3.24, "stable_charges": [1, 0], "further_charges_may_be_stable": true, "transition_levels": [{"charges": "+1/0", "above_valence_band_eV": 3.23, "below_conduction_band_eV": 0.01, "kind": "shallow donor"}]}, "structure": {"cell": {"a": 3.814, "b": 9.749, "c": 9.833}, "sites": [["Ti", "4c", 0, 0.1992, 0.25], ["Ti", "8f", 0, 0.1433, 0.5528], ["O", "4c", 0, 0.7511, 0.25], ["O", "8f", 0, 0.0449, 0.118], ["N", "8f", 0, 0.3071, 0.0772]], "relaxed_in": "r²SCAN", "starting_structure": "a calculated one from the Materials Project"}, "ground_state": {"method": "r²SCAN", "program": "our DFT code", "energy_above_hull_meV_per_atom": 14, "magnetic_order": "none"}, "notes_on_the_results": {"notes": ["VASP then ran DD-RSH-CAM on two of the defect's structures and on the perfect cell, with the atoms held. Those are the states that were stable in r²SCAN or might become so, and the hybrid hasn't tested any other charge. The valence-band top is the perfect cell's highest level, moved by r²SCAN's step from its k-point to the true top, and the gap of 3.2 eV is DD-RSH-CAM's by our DFT code. DD-RSH-CAM's share of exact exchange falls from 100% at short range to 13% at long range, which is the inverse of the crystal's electronic permittivity, and is half way between at 0.3 Å. Where a band edge is made of d levels whose shell isn't full, DD-RSH-CAM's gap can be far too wide: by 1 to 3 eV in the monoxides from MnO to NiO (Liu et al., 2020, J. Phys.: Condens. Matter 32, 015502). In our tests it is 0.7 eV too wide in TiO₂, whose shell is empty, and in LiCoO₂, whose cobalt has no moment, it is 6.5 eV where HSE06 gives 4.2.", "As the Fermi level rises through the gap, the defect's charge goes from +1 to 0. (+1/0) is shallow: no deeper state of its electron was found, and a hydrogen-like model with a calculated band mass of 1 free-electron masses binds it by roughly 0.011 eV. No negative state was found to be stable in the gap.", "Counting from the valence-band top, the study from r²SCAN's energies, in HSE06's gap of 2.7 eV, has (+1/0) shallow, about 0.011 eV from the conduction-band bottom by a hydrogen-like model.", "At a charge of +1, it has 4 Ti at 2.27 to 2.62 Å and 2 O at 2.77 Å, where N had 4 Ti at 1.98 to 2.05 Å and 2 O at 2.61 Å, and lies 0.6 Å off the site.", "In DD-RSH-CAM some of the charge is in a band at a charge of 0, so that state is left out.", "At a charge of −1 the extra electrons spread widely from each of the search's usual starting structures that settled in PBEsol, whose conduction band lies too low. So four distorted starting structures were relaxed again at a k-point where that band lies 0.14 eV higher. None gave a settled structure with those electrons localised in the gap. A DX centre isn't ruled out.", "These further numbers aren't settled. A state at a charge of 0 isn't counted, since some of the charge is in a band. If it is counted, then by DD-RSH-CAM's own states, at +1 and 0, (+1/0) lies 0.18 eV below the conduction-band bottom. The energy of so spread an electron depends on the cell. At its one k-point, the perfect crystal's lowest empty level lies 0.23 eV above the conduction-band bottom, and the electron gains up to 0.24 eV by exchange with itself.", "Another form of this crystal is 4 meV per atom lower, so this one may be unstable to a distortion that this supercell can't hold."]}, "run_times": {"this_property": ["Our DFT code, r²SCAN DFPT permittivity and Born charges with their ground state (16 atoms, 80 k-points, further k-points of its own for the field's response): 17 s on 16 vCPUs (AMD EPYC).", "Our DFT code, RPA@r²SCAN dielectric matrix at one q-point with its ground state (16 atoms, 3 k-points, 762 empty bands, 150 eV screening cutoff): 11 s on 16 vCPUs (AMD EPYC).", "Our DFT code, DD-RSH-CAM single point (16 atoms, 81 k-points): 69 s on 16 vCPUs (AMD EPYC).", "Our DFT code, DD-RSH-CAM's screened stand-in single point with band energies (16 atoms, 81 k-points, bands at 3 k-points): 94 s on 16 vCPUs (AMD EPYC).", "Our DFT code, r²SCAN single point (16 atoms, 48 k-points): 15 s on 4 vCPUs (Intel Xeon).", "Our DFT code, HSE06 single point with band energies (16 atoms, 81 k-points, bands at 3 k-points): 98 s on 16 vCPUs (AMD EPYC).", "Our DFT code, r²SCAN single point with band energies (16 atoms, 108 k-points, bands at 4 k-points): 11 s on 4 vCPUs (AMD EPYC).", "Our DFT code, r²SCAN DFPT Γ-point phonons, permittivity and Born charges with their ground state (16 atoms, 80 k-points, further k-points of its own for the field's response): 36 s on 16 vCPUs (AMD EPYC).", "pydefect, finite-size charge corrections, 13 runs: 2 to 4 s each on 4 vCPUs, summing to 37 s.", "Its runs, timed or not, include those on the perfect crystal, and the semilocal search for the defect's structures."]}}